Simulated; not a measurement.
{"formula": "SiP", "space_group": "Cmc2_1", "property": "point defect", "of": {"defect": "P vacancy", "site": ["P", "4a", 0, 0.1138, 0.3521]}, "method": {"name": "r²SCAN+rVV10 supercell at one k-point, searched from several starting structures in PBEsol, corrected for its size, and set against HSE06's band edges", "program": "VASP 6.6.1, with our DFT code for the band edges and the permittivity, and pydefect 0.10.1 for the correction"}, "notes": ["The remaining notes are on the crystal's structure and ground state.", "The gap in r²SCAN+rVV10 is typically 20 to 30% too narrow, by our tests."], "caution": "Some of these results are doubtful; see the notes after them.", "values": {"host_band_gap_eV": 1.87, "stable_charges": [1, 0, -1], "transition_levels": [{"charges": "+1/0", "above_valence_band_eV": 0.22, "below_conduction_band_eV": 1.65}, {"charges": "0/-1", "above_valence_band_eV": 0.73, "below_conduction_band_eV": 1.14}], "formation_energy_with_fermi_level_at_valence_band_top_eV": {"+1": 2.3, "0": 2.52, "-1": 3.25, "-2": 5.43}, "formation_energy_with_fermi_level_in_mid_gap_eV": 2.31, "growth_for_these_energies": {"favours_the_defect": "most", "chemical_potentials_from_elements_at_0_K_eV": {"P": -0.34}, "in_equilibrium_with": ["elemental Si"]}, "opposite_growth": {"chemical_potentials_from_elements_at_0_K_eV": {"P": -0.17}, "in_equilibrium_with": ["solid SiP₂ from the Materials Project"], "adds_to_formation_energy_eV": 0.17}, "unpaired_electrons": {"+1": 0, "0": 1, "-1": 0}, "capture_of_a_carrier": {"charge_before": 0, "captures": "electron", "zero_phonon_line_eV": 1.14, "relaxation_energy_eV": 0.18, "mean_phonon_energy_meV": 40, "huang_rhys_factor": 4.6, "classical_barrier_to_nonradiative_capture_eV": 1.26, "emission_peak_if_radiative_eV": 0.96, "emission_width_at_300_K_eV": 0.25}}, "structure": {"cell": {"a": 3.518, "b": 20.508, "c": 13.829}, "sites": [["Si", "4a", 0, 0.0599, 0], ["Si", "4a", 0, 0.1707, 0.0416], ["Si", "4a", 0, 0.202, 0.6129], ["Si", "4a", 0, 0.205, 0.4438], ["Si", "4a", 0, 0.4326, 0.9288], ["Si", "4a", 0, 0.4356, 0.0981], ["P", "4a", 0, 0.0004, 0.6401], ["P", "4a", 0, 0.1138, 0.3521], ["P", "4a", 0, 0.2311, 0.9018], ["P", "4a", 0, 0.3106, 0.6423], ["P", "4a", 0, 0.3444, 0.1897], ["P", "4a", 0, 0.4589, 0.3993]], "relaxed_in": "r²SCAN+rVV10", "starting_structure": "a measured one from the Crystallography Open Database"}, "ground_state": {"method": "r²SCAN+rVV10", "program": "our DFT code", "energy_above_hull_meV_per_atom": 0, "magnetic_order": "none"}, "notes_on_the_results": {"notes": ["Charges from +3 to −3 were calculated, in a supercell of 72 atoms whose images lie 10.6 Å apart. There, at one mean-value k-point, away from Γ, VASP relaxed 22 defect structures with PBEsol, and then, with r²SCAN+rVV10, the best at each charge that the defect held. A relaxation stops, often at its first step in the second functional, once it is predicted to gain under 4 meV more in the first or 8 meV in the second, and that gain is counted. One that runs out of steps may have up to 50 meV left. The size correction (after Kumagai and Oba) uses a static permittivity of 6.8 to 10.8 by axis. Of three sites it is on the one that is lowest at a charge of +1, by 0.01 and 0.23 eV in PBEsol. Its other charges were started only there, and on another site its levels may differ. Of the six sites that P has, only three were calculated.", "Aligned by the mean electrostatic potential, HSE06's valence-band top lies 0.28 eV below r²SCAN+rVV10's, and its conduction-band bottom 0.16 eV above r²SCAN+rVV10's, whose gap is 1.43 eV with the supercell's settings. Unless it is said below, a deep level stays put while those edges move, so its depth changes by that edge's shift.", "At a charge of +1, its 3 nearest Si (at first 2.26 Å away) move by up to 0.5 Å outwards and 0.2 Å inwards, and two Si have formed a bond of 2.59 Å. At a charge of 0, with one unpaired electron and 60% of the atoms' spin on two Si and two P, its 3 nearest Si (at first 2.26 Å away) move by 0.1 to 0.5 Å inwards, and two Si have formed a bond of 2.61 Å. At a charge of −1, its 3 nearest Si (at first 2.26 Å away) move by 0.1 to 0.6 Å inwards, and 3 atoms have between them formed 2 Si–Si bonds of 2.51 Å.", "At a charge of 0 the defect can capture an electron from the conduction-band bottom, which frees 1.14 eV. The atoms then move, by 1.3 amu^½ Å in mass-weighted distance, and give 0.18 eV to phonons, so the emission peaks at 0.96 eV. Of that relaxation, 0.02 eV is the correction for the cell's size, mostly for the ions' polarisation beyond it. The motion and its forces are only those within the cell. By the forces that set off that motion, the phonons' mean energy is 40 meV, and so the Huang–Rhys factor is 4.6. That makes the band 0.20 eV wide at half its height in the cold, and 0.25 eV at 300 K. The two states' parabolas cross 1.3 eV up, which is the classical barrier to capture without light. Any error in HSE06's gap passes into these energies. Stiff modes rule the phonons' mean energy, so the Huang–Rhys factor is a lower bound. In our tests in GaN, this method's emission peaks were 0.15 to 0.9 eV too low.", "These numbers aren't settled, and are only for information. With the Fermi level at the valence-band top, the formation energy came out at 8.04 eV at a charge of −3.", "At a charge of −2, where it isn't stable, the last carriers may be the band's own, which only so small a cell holds near the defect. The level (+1/0) lies inside r²SCAN's own valence band, and would leave the gap if it moved with that edge to HSE06's."], "on_the_method": {"known_error": "This sort of defect wasn't checked systematically, but donors' levels deeper than 0.1 eV were 0.4 eV from measured ones on average, and anion vacancies' 0.6 eV; formation energies were 0.5 eV off for Schottky and Frenkel pairs, nearly all in halides, and a like calculation of neutral oxygen vacancies was 0.8 eV off."}}, "run_times": {"this_property": ["Our DFT code, r²SCAN single point (24 atoms, 20 k-points): 20 s on 4 vCPUs (AMD EPYC).", "Our DFT code, r²SCAN single point (24 atoms, 135 k-points): 18 s on 16 vCPUs (AMD EPYC).", "Our DFT code, r²SCAN single point with band energies, 3 runs (24 atoms, 20 k-points): from 9 s (bands at 15 k-points) to 26 s (bands at 67 k-points) on 16 vCPUs (AMD EPYC), summing to 50 s.", "Our DFT code, HSE06 single point with band energies (24 atoms, 40 k-points, bands at 5 k-points): 3.5 min on 32 vCPUs (AMD EPYC).", "Our DFT code, r²SCAN single point with band energies (24 atoms, 81 k-points, bands at 4 k-points): 11 s on 16 vCPUs (AMD EPYC).", "Our DFT code, r²SCAN DFPT Γ-point phonons, permittivity and Born charges with their ground state (24 atoms, 40 k-points, further k-points of its own for the field's response): 2.0 min on 16 vCPUs (AMD EPYC).", "pydefect, finite-size charge corrections, 25 runs: 2 to 3 s each on 4 vCPUs (AMD EPYC), summing to 57 s.", "Its runs, timed or not, include those on the perfect crystal, and any on an element, but not those behind its hull of competing phases."]}}